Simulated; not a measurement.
{"formula": "CaBi2O4", "space_group": "R3m", "property": "orbital make-up of the electronic states", "method": {"name": "r²SCAN, with Löwdin's projections of the states", "program": "our DFT code", "known_error": "In our tests on 61 crystals, our DFT code and VASP agreed within 0.05 eV on a centre and 1 point on a share nine times in ten, but another choice of orbitals often changes a share by 10 to 60% of itself, and typically moves a centre by 0.1 eV, or by 0.3 for an early metal's d and 0.7 for a metal's p."}, "notes": ["Our DFT code projects the states on free atoms' orbitals, made orthogonal by Löwdin's method, and our own script averages over energy, so counts and shares are approximate.", "A shell's centre is the mean energy of the middle 80% of its filled states, over all its element's atoms, and its marks are the means around their 10% and 90% points. Its count includes its share of the bonds, so a formally empty shell has one too.", "What a shell has below the lowest energy that is counted, as in the 2s bands of N, O and F, is left out, so its count can be short.", "Energies are from the valence-band top, and states are counted down to −12 eV, or −17 for Bi 6s. A shell may have gaps between its marks, so its centre is a mean and needn't be a level. Weight in a distant band can pull a mark far out, and the centre too.", "The shares of the highest filled and the lowest empty state are means over any states that are degenerate with them. Those within 0.3 eV can differ, since a flatter band nearby can outweigh that state.", "The rest of the states lies in shells that aren't named, such as most elements' outer s, or in no orbital, as between the atoms. Most metals' empty p shells aren't projected on, so their neighbours' counts and shares take in part of that weight.", "The empty d shell of Ca is projected on for the shares, and not for the counts.", "The d shell of Ca is wide enough to take in part of the neighbours' states, so its weight in the filled states can be too high.", "These states are calculated without spin–orbit coupling, which would split Bi 6p.", "The remaining notes are on the crystal's structure and ground state.", "The gap in r²SCAN is typically 20 to 30% too narrow, by our tests.", "With spin–orbit coupling a gap in r²SCAN is usually too narrow, so it needn't be nearer the real one than the gap without."], "values": {"filled_shells": {"Bi 6s": {"electrons_per_atom": 1.8, "centre_eV": -8.73, "lower_mark_eV": -10.5, "upper_mark_eV": -0.6}, "Bi 6p": {"electrons_per_atom": 1.4, "centre_eV": -4.15, "lower_mark_eV": -5.1, "upper_mark_eV": -2.6}, "O 2p": {"electrons_per_atom": 5.1, "centre_eV": -2.87, "lower_mark_eV": -5.2, "upper_mark_eV": -1.0}}, "shares_within_0.3_eV_of_the_valence_band_top_percent": {"O 2p": 73, "Bi 6s": 20, "Ca 3d": 2, "Bi 6p": 2, "the rest": 3}, "shares_within_0.3_eV_of_the_conduction_band_bottom_percent": {"Bi 6p": 70, "O 2p": 10, "Ca 3d": 1, "Bi 6s": 1, "the rest": 18}, "shares_of_the_highest_filled_state_percent": {"O 2p": 73, "Bi 6s": 21, "Bi 6p": 2, "Ca 3d": 2, "the rest": 2}, "shares_of_the_lowest_empty_state_percent": {"Bi 6p": 73, "O 2p": 7, "Ca 3d": 1, "the rest": 18}}, "structure": {"cell": {"a": 7.008, "c": 17.048}, "sites": [["Ca", "3a", 0, 0, 0], ["Ca", "3a", 0, 0, 0.3758], ["Bi", "3a", 0, 0, 0.6188], ["Bi", "9b", 0.1683, 0.8317, 0.8306], ["O", "3a", 0, 0, 0.2381], ["O", "3a", 0, 0, 0.7474], ["O", "9b", 0.1536, 0.8464, 0.0891], ["O", "9b", 0.1787, 0.8213, 0.5831]], "relaxed_in": "r²SCAN", "starting_structure": "a calculated one from the Materials Project"}, "ground_state": {"method": "r²SCAN", "program": "our DFT code", "energy_above_hull_meV_per_atom": 148, "magnetic_order": "none"}, "notes_on_the_results": {"notes": ["The remaining notes are on the crystal's structure and ground state.", "The crystal lies 148 meV per atom above another structure of this formula, one from the Materials Project in space group C2/c."]}, "run_times": {"this_property": ["Our DFT code, r²SCAN single point with density of states, 2 runs (14 atoms, 5×5×5 k-mesh, 10×10×10 k-mesh for the density of states): 26 to 27 s each on 16 vCPUs (AMD EPYC).", "Of these, the runs added for the analysis of the shells (methods run: r²SCAN) used 7.2 vCPU-minutes.", "Of these, the runs added for the analysis of the band edges (methods run: r²SCAN) used 6.9 vCPU-minutes.", "A calculation may also rest on runs that weren't added for it."]}}